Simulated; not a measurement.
{"formula": "YMg14Cu", "space_group": "P-6m2", "property": "electric field gradients and quadrupole couplings", "method": {"name": "r²SCAN", "program": "dft", "known_error": "In our tests on 74 crystals, 83 quadrupole couplings of various elements lay typically 10% from the measured ones, and within 25% four times in five, though small ones can be far off."}, "caution": "Some of these results are doubtful; see the notes after them.", "structure": {"cell": {"a": 6.398, "c": 10.146}, "sites": [["Y", "1a", 0, 0, 0], ["Mg", "2h", "1/3", "2/3", 0.2374], ["Mg", "3j", 0.5072, 0.4928, 0], ["Mg", "3k", 0.4959, 0.5041, 0.5], ["Mg", "6n", 0.838, 0.162, 0.2651], ["Cu", "1b", 0, 0, 0.5]], "relaxed_in": "r²SCAN", "starting_structure": "a calculated one from the Alexandria database"}, "values": {"sites": null}, "ground_state": {"method": "r²SCAN", "program": "dft", "energy_above_hull_meV_per_atom": 75, "magnetic_order": "none"}, "notes_on_the_results": {"notes": ["The gradients are for atoms at rest. Vzz is the tensor's principal value of largest size, in 10²¹ V/m², and η its asymmetry. C_Q is the size of eQVzz/h, for ⁶³Cu, which has spin 3/2 and Q = −220 mb (Stone, IAEA, INDC(NDS)-0833, 2021). A site's number counts its element's sites in the structure's order. None is given as a value, since a gradient at Cu didn't settle.", "The gradient at Cu didn't settle, since its Vzz of about +0.62 changes by 0.18 on a coarser mesh of k-points.", "Vzz at other sites: Y +2.10, Mg1 −0.19, Mg2 −1.18, Mg3 +0.28, Mg4 −0.52.", "At another element's site that isn't called unsure, a coarser mesh of k-points may change the gradient by up to a quarter, or by 0.04 × 10²¹ V/m² where it is small.", "The remaining notes are on the crystal's structure and ground state.", "Another structure of this formula, one from the Materials Project in space group Amm2, lies 11 meV per atom below the crystal."]}, "run_times": {"this_property": ["r²SCAN single point with electric field gradients (16 atoms, 700 k-points): 22 s on 16 vCPUs (Intel Xeon).", "r²SCAN single point with electric field gradients (16 atoms, 320 k-points): 38 s on 4 vCPUs (Intel Xeon).", "Together these used 8.4 vCPU-minutes."]}}